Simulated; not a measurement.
{"formula": "NiFe2Cl8", "space_group": "C2/m", "property": "magnetic ground state among collinear orders", "method": {"name": "r²SCAN+U+rVV10 (U = 2.4 eV on Ni and 2.5 eV on Fe)", "program": "dft", "known_error": "On oxides and halides with a U in our tests, it told rightly whether a magnet has a net moment or is an antiferromagnet in 158 of 184, missed measured ordered moments by 0.3 μB on average, and gave an order to 10 of 11 that really have none. Its competing phases and elements may have used any of our builds. Put on one zero, their energies agreed within 0.13 meV per atom in nine of ten, but about one magnetic run in fifty ended in another state."}, "notes": ["The moments are spins alone, and a site's is that within a sphere whose radius is about 0.4 of its atom's shortest bond.", "A label such as Cl1 counts that element's sites, in the structure's order.", "In our tests on five chlorides and bromides, the gap in r²SCAN with a U was up to 1.5 eV too narrow."], "caution": "Some of these results are doubtful; see the notes after them.", "structure": {"cell": {"a": 12.577, "b": 7.336, "c": 5.904, "beta": 92.79}, "sites": [["Ni", "2a", 0, 0, 0], ["Fe", "4i", 0.1713, 0, 0.6183], ["Cl", "4i", 0.1626, 0, 0.2403], ["Cl", "4i", 0.337, 0, 0.7234], ["Cl", "8j", 0.0799, 0.2289, 0.7688]], "relaxed_in": "r²SCAN+U+rVV10 (U = 2.4 eV on Ni and 2.5 eV on Fe)", "starting_structure": "a calculated one from the Alexandria database"}, "values": {"magnetic_order": "antiferromagnetic", "kind_of_order_is_decided_in_this_method": true, "net_moment_μB_per_formula_unit": 0.0, "site_moments_μB": {"Ni": [1.65, -1.65], "Fe": [3.85, -3.85], "Cl1": [0.09, -0.09], "Cl2": [0.19, -0.19], "Cl3": [0.09, -0.09]}, "list_of_orders": [{"order": "the ground state's order (spins opposed in all of the Fe–Ni pairs at 3.19 Å, all at 4.14 Å, all of the Fe–Fe pairs at 4.43 Å and none at 4.45 Å)", "energy_meV_per_magnetic_atom": -24}, {"order": "spins opposed in none of the Fe–Ni pairs at 3.19 Å, all at 4.14 Å, none of the Fe–Fe pairs at 4.43 Å and all at 4.45 Å", "energy_meV_per_magnetic_atom": -23}, {"order": "spins opposed in all of the Fe–Ni pairs at 3.19 Å, all at 4.14 Å, half of the Fe–Fe pairs at 4.43 Å and none at 4.45 Å", "energy_meV_per_magnetic_atom": -22}, {"order": "Fe opposed to Ni (spins opposed in all of the Fe–Ni pairs at 3.19 Å, all at 4.14 Å, none of the Fe–Fe pairs at 4.43 Å and none at 4.45 Å)", "energy_meV_per_magnetic_atom": -19.9}, {"order": "parallel spins", "energy_meV_per_magnetic_atom": 0}]}, "ground_state": {"method": "r²SCAN+U+rVV10", "program": "dft", "energy_above_hull_meV_per_atom": 70}, "notes_on_the_results": {"notes": ["By their coarse meshes of k-points, the list's energies can be several meV off.", "The crystal's relaxation moved far from the starting structure.", "Spins are opposed in all of the Fe–Ni pairs at 3.19 Å and in all at 4.15 Å. The spins form alternating (1 0 −1) layers, 2.7 Å apart.", "This is the lowest state found from 20 collinear starts. The list's distances and energies, per Ni or Fe atom, are from rougher runs with fewer k-points, on the structure relaxed from parallel spins. With the two compared states relaxed and with the full k-points, this state lies 26 meV per Ni or Fe atom below parallel spins. The list leaves out further states, from −21 up."]}}